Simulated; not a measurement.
{"formula": "Y2Pt5Cu5", "space_group": "Pmmm", "property": "electric field gradients and quadrupole couplings", "method": {"name": "r²SCAN", "program": "dft", "known_error": "These runs use's own PAW data, which differ from the ground state's."}, "notes": ["The gradients are for atoms at rest. Vzz is the tensor's principal value of largest size. A coupling is the size of eQVzz/h, for the isotope's tabulated quadrupole moment Q (Stone, IAEA, INDC(NDS)-0833, 2021). A site's number counts its element's sites in the structure's order.", "Spin–orbit coupling is left out, which can move the gradients at and beside Pt. In our tests it moved some heavy elements' by next to nothing, and Bi's in Bi₂Se₃ by over half."], "caution": "Some of these results are doubtful; see the notes after them.", "structure": {"cell": {"a": 4.039, "b": 5.422, "c": 8.907}, "sites": [["Y", "1a", 0, 0, 0], ["Y", "1g", 0, 0.5, 0.5], ["Pt", "1d", 0.5, 0, 0.5], ["Pt", "4v", 0.5, 0.2498, 0.2394], ["Cu", "1f", 0.5, 0.5, 0], ["Cu", "2q", 0, 0, 0.3295], ["Cu", "2r", 0, 0.5, 0.1546]], "relaxed_in": "r²SCAN", "starting_structure": "a guess, made by putting other elements into another crystal's structure, and relaxing or resizing it with learned potentials"}, "values": {"sites": {"Y1": {"Vzz_1e21_V_per_m2": -3.56, "asymmetry": 0.87}, "Y2": {"Vzz_1e21_V_per_m2": 4.14, "asymmetry": 0.35}, "Pt1": {"Vzz_1e21_V_per_m2": -25.7, "asymmetry": 0.44, "Vzz_axis": "along c"}, "Pt2": {"Vzz_1e21_V_per_m2": -29.9, "asymmetry": 0.33, "Vzz_axis": "at 34° to its shortest bond (to Cu)"}, "Cu1": {"Vzz_1e21_V_per_m2": -5.56, "asymmetry": 0.07, "isotope": "63Cu", "quadrupole_coupling_size_MHz": 29.6, "highest_NQR_line_MHz": 14.8}, "Cu2": {"Vzz_1e21_V_per_m2": -5.3, "asymmetry": 0.06, "isotope": "63Cu", "quadrupole_coupling_size_MHz": 28.2, "highest_NQR_line_MHz": 14.1}, "Cu3": {"Vzz_1e21_V_per_m2": -5.83, "asymmetry": 0.42, "isotope": "63Cu", "quadrupole_coupling_size_MHz": 31.0, "highest_NQR_line_MHz": 15.9}}}, "ground_state": {"method": "r²SCAN", "program": "dft", "energy_above_hull_meV_per_atom": 36, "magnetic_order": "none"}, "notes_on_the_results": {"notes": ["By Löwdin's projections in the DFT code, Pt1's d orbitals hold 9.12 electrons, and dxy + dx²−y² − (dxz + dyz)/2 − dz² is +0.12, with z along the axis of Vzz; Pt2's d orbitals hold 9.13 electrons, and dxy + dx²−y² − (dxz + dyz)/2 − dz² is +0.10, with z along the axis of Vzz. These counts move charge from anions to cations, so they compare only between sites with like neighbours, and to about 0.03 electron. A positive imbalance makes Vzz more positive, but uneven p orbitals, which aren't counted, often outweigh it.", "The gradient at Pt1 and Pt2 is what is left of large parts that cancel.", "At Y1, Y2, Cu1, Cu2 and Cu3, a coarser mesh of k-points may change the gradient by up to a quarter, or by 0.04 × 10²¹ V/m² where it is small.", "We haven't compared a gradient at Pt1 and Pt2 with measurement, so the known error doesn't cover it.", "Where the asymmetry is near 1, Vzz's sign and axis say little."]}, "run_times": {"this_property": ["r²SCAN single point with electric field gradients (12 atoms, 880 k-points): 85 s on 4 vCPUs (Intel Xeon).", "r²SCAN single point with electric field gradients on a coarser k-mesh as a check (12 atoms, 432 k-points): 39 s on 4 vCPUs (Intel Xeon).", "r²SCAN single point (12 atoms, 432 k-points): 1.9 min on 4 vCPUs (Intel Xeon).", "Together these used 16 vCPU-minutes."]}}